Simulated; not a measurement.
{"formula": "Zr5GeSb2", "space_group": "I4/mcm", "property": "Mössbauer parameters", "of": {"nucleus": "121Sb"}, "method": {"name": "r²SCAN", "program": "dft", "known_error": "In our tests its isomer shifts missed 16 measured ones by 0.5 mm/s on average, and its quadrupole couplings missed 83 measured ones of various elements, three of them Sb's, by 10% in the median."}, "notes": ["The parameters are for atoms at rest. Velocities are for the γ ray of 37.13 keV. The coupling is eQVzz, for the ground level's tabulated quadrupole moment Q of −543 mb (Stone, IAEA, INDC(NDS)-0833, 2021).", "The isomer shift is against InSb, from the density at the nucleus by a straight line that is fitted to the measured shifts of 16 sites. In our tests that line put InSb itself at +0.47 mm/s, and not at zero. How well it ranks similar crystals hasn't been tested.", "Spin–orbit coupling is left out, which can move the gradients at and beside Sb. In our tests it moved some heavy elements' by next to nothing, and Bi's in Bi₂Se₃ by over half.", "Where the asymmetry is near 1, the signs and Vzz's axis say little."], "structure": {"cell": {"a": 11.097, "c": 5.517}, "sites": [["Zr", "4b", 0, 0.5, 0.25], ["Zr", "16k", 0.0748, 0.2114, 0], ["Ge", "4a", 0, 0, 0.25], ["Sb", "8h", 0.1641, 0.6641, 0]], "relaxed_in": "r²SCAN", "starting_structure": "a guess, made by putting other elements into another crystal's structure, and relaxing or resizing it with learned potentials"}, "values": {"sites": {"Sb": {"isomer_shift_mm_per_s": 2.24, "quadrupole_coupling_mm_per_s": -5.48, "Vzz_1e21_V_per_m2": 12.5, "asymmetry": 0.88, "Vzz_axis": "along c"}}}, "ground_state": {"method": "r²SCAN", "program": "dft", "energy_above_hull_meV_per_atom": 1, "magnetic_order": "none"}, "notes_on_the_results": {"notes": ["By Löwdin's projections, Sb's valence shell holds 1.46 s and 3.71 p electrons, of which the p orbital along the axis of Vzz holds 1.21 electrons, and the two across it 1.25 each on average. These counts move charge from anions to cations, so they compare only between sites with like neighbours, and to about 0.03 electron. In our tests an imbalance of under 0.2 electron followed the gradient poorly. In a few test crystals an s electron was worth about −19 mm/s of shift, and a p electron +1."]}, "run_times": {"this_property": ["r²SCAN single point with electric field gradients, 2 runs (16 atoms): 11 s (320 k-points) and 12 s (648 k-points) on 16 vCPUs (AMD EPYC).", "r²SCAN single point (16 atoms, 320 k-points): 19 s on 16 vCPUs (AMD EPYC).", "Together these used 11 vCPU-minutes."]}}